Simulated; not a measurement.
{"formula": "Sr3Rh4Pb13", "space_group": "Pm-3n", "property": "electric field gradients and quadrupole couplings", "method": {"name": "r²SCAN", "program": "dft", "known_error": "In our tests on 74 crystals, 83 quadrupole couplings of various elements lay typically 10% from the measured ones, and within 25% four times in five, though small ones can be far off."}, "notes": ["The gradients are for atoms at rest. Vzz is the tensor's principal value of largest size. A coupling is the size of eQVzz/h, for the isotope's tabulated quadrupole moment Q (Stone, IAEA, INDC(NDS)-0833, 2021). A site's number counts its element's sites in the structure's order.", "Spin–orbit coupling is left out, which can move the gradients at and beside Pb. In our tests it moved some heavy elements' by next to nothing, and Bi's in Bi₂Se₃ by over half."], "values": {"sites": {"Sr": {"Vzz_1e21_V_per_m2": 3.63, "asymmetry": 0.0, "Vzz_axis": "along ⟨100⟩", "isotope": "87Sr", "quadrupole_coupling_size_MHz": 26.7, "highest_NQR_line_MHz": 4.46}, "Rh": {"Vzz_1e21_V_per_m2": 2.65, "asymmetry": 0.0}, "Pb1": {"Vzz_1e21_V_per_m2": 0.0}, "Pb2": {"Vzz_1e21_V_per_m2": 47.3, "asymmetry": 0.71}}}, "structure": {"cell": {"a": 10.193}, "sites": [["Sr", "6c", 0.25, 0, 0.5], ["Rh", "8e", 0.25, 0.25, 0.25], ["Pb", "2a", 0, 0, 0], ["Pb", "24k", 0, 0.1559, 0.3019]], "relaxed_in": "r²SCAN", "starting_structure": "a measured one from the Crystallography Open Database"}, "ground_state": {"method": "r²SCAN", "program": "dft", "energy_above_hull_meV_per_atom": 0, "magnetic_order": "none"}, "notes_on_the_results": {"notes": ["Among the atoms of Sr, Vzz lies along 3 different directions.", "At Rh and Pb2, a coarser mesh of k-points may change the gradient by up to a quarter, or by 0.04 × 10²¹ V/m² where it is small.", "We haven't compared a gradient at Pb2 with measurement, so the known error doesn't cover it."]}, "run_times": {"this_property": ["r²SCAN single point with electric field gradients, 2 runs (40 atoms): 49 s (5×5×5 k-mesh) and 49 s (54 k-points) on 16 vCPUs (Intel Xeon)."]}}